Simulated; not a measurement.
{"material": "amorphous Ti₅₉La₄₁ oxide", "nominal_atomic_percent": {"La": 14.67, "O": 64.22, "Ti": 21.11}, "how_its_cells_were_made": "The learned potential PET-MAD-S 1.6 cooled 6 melts of about 100 atoms (starting temperature 3500 to 4100 K) at 76 to 91 K/ps, with its pressure corrected to DFT's, to 45% of their starting temperature, and then to 300 K in a few ps. VASP, in r²SCAN+rVV10 without spin, then relaxed each glass's atoms and volume at 0 K. Springs kept the hot anions from pairing. So fast a quench leaves more disorder than a real glass has, and the composition may really crystallise or unmix.", "cell": "Number 5 of 6. One cell's values scatter about the glass's.", "atoms_in_the_cell": {"La": 14, "O": 63, "Ti": 21}, "structure": {"method": "A learned potential's quench, last relaxed in r²SCAN+rVV10 by our DFT code.", "cubic_cell_side_angstrom": 11.045, "positions_angstrom": {"La": [[0.99, 10.77, 8.58], [3.47, 0.79, 1.81], [4.63, 6.37, 5.9], [8.18, 1.96, 7.91], [2.36, 3.96, 4.16], [3.1, 7.82, 2.98], [0.09, 2.08, 0.24], [7.3, 1.9, 1.62], [6.47, 9.95, 4.96], [7.26, 6.78, 3.19], [4.14, 2.17, 6.87], [1.11, 7.34, 6.63], [8.07, 6.2, 7.47], [9.67, 1.81, 4.6]], "O": [[7.59, 4.16, 8.58], [7.1, 8.28, 1.28], [10.86, 10.57, 10.74], [2.31, 3.1, 1.05], [0.81, 5.16, 2.37], [0.09, 3.75, 4.67], [0.33, 4.95, 8.25], [9.42, 5.74, 3.37], [8.99, 1.53, 10.39], [1.94, 8.36, 0.63], [10.75, 9.07, 2.12], [5.54, 5.98, 8.39], [7.36, 2.37, 3.83], [2.98, 1.53, 4.26], [2.51, 6.27, 4.74], [2.72, 10.84, 10.68], [0.42, 7.82, 9.44], [0.5, 0.22, 4.64], [8.29, 5.77, 1.06], [1.07, 0.95, 1.99], [4.1, 3.97, 8.77], [10.98, 9.32, 6.66], [5.3, 9.47, 10.13], [5.49, 0.6, 0.37], [7.3, 10.89, 9.09], [8.3, 8.95, 3.59], [2.09, 5.64, 10.3], [6.83, 5.63, 5.42], [3.49, 5.43, 1.92], [7.85, 10.72, 0.81], [8.46, 0.17, 5.91], [10.1, 6.29, 6.15], [9.2, 8.86, 0.0], [9.56, 0.22, 2.7], [8.03, 8.53, 6.63], [2.26, 10.03, 3.27], [6.25, 4.71, 2.91], [5.23, 7.83, 4.07], [5.99, 2.19, 9.18], [10.39, 2.22, 7.02], [6.41, 2.51, 6.36], [7.28, 7.59, 9.52], [2.8, 9.16, 8.64], [4.45, 10.81, 5.57], [9.61, 10.65, 8.43], [2.75, 8.93, 5.79], [2.11, 3.35, 6.53], [2.92, 6.33, 7.63], [4.91, 2.63, 2.08], [4.18, 7.25, 10.12], [4.22, 9.3, 1.35], [4.52, 0.19, 8.18], [10.54, 6.84, 0.57], [8.59, 3.85, 5.63], [9.32, 6.16, 9.5], [5.88, 4.39, 0.05], [5.22, 8.52, 7.31], [9.55, 3.27, 1.88], [0.02, 4.47, 0.05], [6.06, 10.7, 2.74], [2.31, 0.32, 6.8], [4.67, 4.01, 5.14], [1.13, 2.13, 9.1]], "Ti": [[2.45, 11.02, 4.98], [8.5, 7.12, 10.89], [0.16, 8.54, 0.14], [5.57, 7.88, 9.06], [6.58, 3.68, 4.96], [0.73, 3.19, 7.67], [8.96, 10.76, 10.23], [9.98, 5.0, 1.68], [8.92, 9.62, 2.07], [3.31, 9.18, 10.64], [6.02, 9.81, 1.16], [3.56, 5.72, 9.12], [9.86, 4.96, 4.96], [9.26, 9.8, 6.82], [0.11, 5.93, 9.78], [5.94, 4.04, 9.31], [5.66, 0.34, 9.58], [1.9, 4.8, 0.95], [0.45, 10.64, 2.92], [3.76, 9.74, 7.13], [5.02, 4.34, 1.69]]}}, "density": {"method": "The volume that VASP's r²SCAN+rVV10 gave after the learned potential's quench.", "known_error": "It was 4% from the measured density (root mean square) in 45 oxide glasses and dense films.", "g_per_cm3": 4.88}, "thermal_conductivity": {"method": "Calculated by the harmonic theory of Allen and Feldman, in r²SCAN+rVV10 without spin, by our plane-wave PAW DFT code. That relaxed the cell's atoms again at its volume, to 0.003 eV/Å, and found its force constants by perturbation theory, at 500 eV and Γ. They were interpolated to 4×4×4 wavevectors, with the long-ranged forces of the Born charges. A mode's diffusivity sums its couplings to the others by the heat flux, and we gave that sum's delta function a Gaussian's standard deviation of 1.1 meV, which is four spacings of the lower half of the modes. The modes have Bose–Einstein statistics, and the structure is frozen at every temperature. Anharmonicity, the long free paths of sound waves, any electrons' heat and a film's interfaces are left out.", "known_error": "It usually reads low, and it failed its check on films. For about 55 bulk oxide glasses at room temperature, it gave a median 0.8 of the measured value, and 0.65 to 1.1 for eight in ten. About a quarter of those were measured as diffusivities, which we multiplied by our own heat capacities. For 19 oxide and nitride films the median was 0.8 too, but that range was 0.5 to 1.6, and it predicted the changes between one laboratory's films no better than assuming none. In–Zn and In–Ga–Zn oxides read 0.45 to 0.75, and no oxide of Hf or Zr could be checked. Other temperatures are nearly unchecked, and the cold values can be much lower still, as Si₃N₄'s was at 100 K.", "at_300_k_w_per_m_k": 0.827, "along_x_y_and_z_at_300_k_w_per_m_k": [0.887, 0.747, 0.847], "by_temperature_w_per_m_k": {"100 K": 0.416, "150 K": 0.573, "200 K": 0.687, "250 K": 0.769, "300 K": 0.827, "400 K": 0.901, "500 K": 0.942, "600 K": 0.967}}, "dielectric_response": {"method": "Perturbation theory in r²SCAN+rVV10 by our DFT code, on a shifted 2×2×2 mesh, with the ions' part from the harmonic modes at Γ. One soft mode can dominate that part in a cell.", "known_error": "These weren't themselves checked against measurements. In 356 oxide cells both constants were a median 2% above those of a method in VASP, whose static constant erred by about 25% against measured oxides. That one was 1.6 to 1.8 times too high for five of nine films with much La or Zr, and only 0.4 to 0.6 of the four highest measured constants, those of Nb₂O₅, SrTa₂O₆, LaLuO₃ and a bismuth borate.", "electronic_dielectric_constant": 4.55, "static_dielectric_constant": 25.9, "mean_born_charges_e": {"La": 4.39, "O": -2.51, "Ti": 4.61}}, "run_times": ["r²SCAN+rVV10 relaxation, perturbation theory with a field and Allen–Feldman sums in our DFT code (98 atoms): 503 s on 16 vCPUs (AMD EPYC)."]}